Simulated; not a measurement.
{"material": "amorphous Si₀.₆Ti₀.₄O₂ on AlGaAs₂", "family": "amorphous insulators on silicon, germanium and other cubic channels", "design": {"channel": "AlGaAs2", "host": "Si", "guest": "Ti", "share": 0.4, "nitrogen": 0}, "what": "one cell of amorphous Si₀.₆Ti₀.₄O₂", "formula": "Ti15O74Si22", "method": "Quenched from the melt with the learned potential PET-MAD, which also gave the vibrations, and relaxed with its cell in r²SCAN (our DFT code). The gap with vibrations is from one snapshot, so its difference from the gap at rest is noisy. A gap is at Γ. It passes over one filled level for every 20 anions, and up to as many empty ones that are spread over fewer than ten atoms. The optical permittivity is from r²SCAN in VASP.", "check_against_measurements": {"summary": "This method failed its check, against internal photoemission from one group on 12 channels and photoemission from seven groups on silicon. Between channels, a change in the insulator's conduction edge over the channel's valence edge was 0.68 eV off (root mean square), where 0.5 was allowed and predicting no change gives 0.70. A change of insulator was 0.69 eV off for electrons, against 0.64, and 0.87 for holes, against 0.92. Without silica, both were about twice as far off as predicting no change. Against internal photoemission, the conduction edges of insulators other than silica lay 0.5 eV too low on silicon, on average, and 0.5 eV too high on germanium. Barriers for holes were 0.7 eV too high on average, and Al₂O₃'s and HfO₂'s on silicon 0.9 to 2.3 eV too high. Nine of the alloy channels weren't compared, SiGe among them. The channel's gap, which the barrier for electrons subtracts, is unchecked, as are the density, the permittivity and the bonds.", "properties": {}}, "caveats": ["By our own rule, a cell is partly crystallised if its cations' strongest Bragg peak is over half a perfect crystal's. Glassy ones have 0.15 to 0.4 of it, and some lie between.", "The hybrid's gaps of these glasses can miss those of real films by about 2 eV either way. Silica's is 9.9 eV against a measured 8.9 (Afanas'ev and Stesmans, 2000)."], "quench_ps": 13.8, "partly_crystallised": false, "density_g_cm3": 2.392, "optical_permittivity_zz": 2.642, "gap_ev": {"r2scan": 3.897, "hse06": 5.168, "dielectric_dependent_pbe0": 7.26, "dielectric_dependent_pbe0_with_vibrations": 7.096}, "cations": {"Si": {"anions_around": 4.0, "median_bond_angstrom": 1.624}, "Ti": {"anions_around": 4.6, "median_bond_angstrom": 1.829}}, "largest_force_left_ev_angstrom": 0.023, "structure_from_learned_potential": {"lattice_angstrom": [[12.056, 0.0, 0.0], [0.0, 12.056, 0.0], [0.0, 0.0, 12.056]], "sites_fractional": [["Ti", 0.4594, 0.1798, 0.2387], ["O", 0.9085, 0.0752, 0.0093], ["O", 0.7224, 0.841, 0.4256], ["Ti", 0.9618, 0.4465, 0.8389], ["Si", 0.8932, 0.2116, 0.7442], ["Ti", 0.5718, 0.8194, 0.446], ["O", 0.1336, 0.4708, 0.1618], ["Si", 0.1307, 0.8242, 0.2731], ["Si", 0.5277, 0.6267, 0.2471], ["O", 0.3035, 0.2377, 0.4476], ["Si", 0.8683, 0.368, 0.3087], ["O", 0.0641, 0.9136, 0.3474], ["O", 0.3696, 0.7392, 0.6459], ["Si", 0.0224, 0.1924, 0.3575], ["Si", 0.196, 0.4783, 0.5232], ["Si", 0.4937, 0.7612, 0.6894], ["O", 0.8012, 0.9243, 0.9059], ["O", 0.0021, 0.1224, 0.2447], ["Si", 0.0966, 0.98, 0.4592], ["O", 0.5621, 0.644, 0.693], ["O", 0.6897, 0.1072, 0.9802], ["O", 0.9857, 0.463, 0.987], ["O", 0.4015, 0.625, 0.1956], ["Ti", 0.9407, 0.1733, 0.1191], ["O", 0.2168, 0.6953, 0.074], ["O", 0.9151, 0.3411, 0.1796], ["Si", 0.118, 0.1206, 0.7288], ["O", 0.9053, 0.6967, 0.4884], ["O", 0.3773, 0.4022, 0.8109], ["O", 0.2103, 0.1495, 0.6354], ["O", 0.4747, 0.9252, 0.4039], ["O", 0.9365, 0.4864, 0.3225], ["O", 0.7373, 0.3835, 0.3233], ["O", 0.4783, 0.8282, 0.8053], ["Ti", 0.7727, 0.6834, 0.1667], ["Ti", 0.2566, 0.4112, 0.1181], ["O", 0.8047, 0.2835, 0.6714], ["O", 0.842, 0.6866, 0.9018], ["O", 0.1163, 0.8642, 0.1456], ["O", 0.5611, 0.4999, 0.2742], ["Si", 0.2791, 0.2507, 0.581], ["O", 0.5836, 0.1022, 0.2226], ["O", 0.199, 0.3611, 0.5907], ["O", 0.2522, 0.4467, 0.4033], ["Ti", 0.2606, 0.4771, 0.8683], ["Ti", 0.8887, 0.8149, 0.9611], ["O", 0.524, 0.2931, 0.3221], ["O", 0.4342, 0.1775, 0.8669], ["O", 0.2357, 0.337, 0.9871], ["O", 0.2505, 0.8663, 0.9499], ["Si", 0.1742, 0.2131, 0.9675], ["O", 0.46, 0.1948, 0.0823], ["O", 0.5255, 0.7057, 0.3557], ["Si", 0.2488, 0.3199, 0.3561], ["O", 0.2835, 0.6176, 0.8098], ["O", 0.2684, 0.1251, 0.0066], ["Ti", 0.3346, 0.9552, 0.3619], ["O", 0.1228, 0.2795, 0.3373], ["O", 0.8239, 0.1175, 0.8091], ["O", 0.633, 0.3298, 0.1401], ["O", 0.2637, 0.836, 0.2982], ["O", 0.3993, 0.2583, 0.6391], ["O", 0.5545, 0.8329, 0.5944], ["Si", 0.1559, 0.8094, 0.0289], ["O", 0.2316, 0.9833, 0.4684], ["O", 0.0429, 0.8012, 0.959], ["O", 0.8037, 0.4449, 0.8182], ["O", 0.9153, 0.2699, 0.3868], ["O", 0.621, 0.6727, 0.1601], ["Si", 0.7277, 0.3823, 0.7269], ["Ti", 0.4008, 0.8591, 0.9316], ["Si", 0.8024, 0.0567, 0.9262], ["Ti", 0.9934, 0.6119, 0.3967], ["O", 0.4238, 0.7342, 0.0123], ["O", 0.1191, 0.989, 0.759], ["Si", 0.8834, 0.6777, 0.7719], ["Ti", 0.9759, 0.4754, 0.1297], ["O", 0.9567, 0.2971, 0.8255], ["Si", 0.3435, 0.6498, 0.0774], ["O", 0.8621, 0.5721, 0.1259], ["Si", 0.6139, 0.3768, 0.2651], ["O", 0.9399, 0.8005, 0.7537], ["O", 0.3102, 0.3208, 0.2339], ["O", 0.7759, 0.6719, 0.6951], ["Si", 0.4019, 0.1216, 0.9845], ["O", 0.8047, 0.6754, 0.3134], ["O", 0.0699, 0.2227, 0.0475], ["Si", 0.7818, 0.7208, 0.4384], ["O", 0.0398, 0.9144, 0.5606], ["O", 0.2621, 0.5671, 0.5955], ["O", 0.6111, 0.3282, 0.7698], ["O", 0.4422, 0.9926, 0.986], ["O", 0.3535, 0.0789, 0.2792], ["O", 0.0773, 0.5355, 0.4936], ["O", 0.8349, 0.8024, 0.1018], ["Ti", 0.6586, 0.1782, 0.1121], ["O", 0.1599, 0.748, 0.6822], ["O", 0.3251, 0.5226, 0.027], ["O", 0.9958, 0.152, 0.6802], ["Si", 0.6779, 0.6066, 0.6343], ["Ti", 0.4648, 0.2901, 0.7715], ["Si", 0.2656, 0.6662, 0.6858], ["O", 0.1312, 0.4449, 0.819], ["O", 0.0777, 0.7017, 0.3064], ["O", 0.1517, 0.1899, 0.8387], ["O", 0.7937, 0.1732, 0.1657], ["O", 0.9685, 0.5775, 0.7544], ["O", 0.6919, 0.474, 0.633], ["O", 0.6862, 0.6502, 0.5054], ["O", 0.0487, 0.1052, 0.4539], ["Ti", 0.0656, 0.8618, 0.6967]]}, "structure_after_r2scan": {"lattice_angstrom": [[11.751, 0.026, 0.177], [0.026, 12.038, 0.099], [0.177, 0.099, 12.371]], "sites_fractional": [["Ti", 0.4546, 0.1778, 0.2347], ["O", 0.9115, 0.0711, 0.0112], ["O", 0.7198, 0.8377, 0.4146], ["Ti", 0.9649, 0.4507, 0.844], ["Si", 0.9022, 0.2166, 0.7485], ["Ti", 0.5669, 0.8138, 0.4467], ["O", 0.1395, 0.4641, 0.1559], ["Si", 0.1276, 0.8212, 0.2752], ["Si", 0.5188, 0.6213, 0.2579], ["O", 0.3086, 0.2401, 0.446], ["Si", 0.867, 0.3644, 0.303], ["O", 0.0568, 0.9039, 0.3544], ["O", 0.3701, 0.7362, 0.6324], ["Si", 0.0244, 0.19, 0.3507], ["Si", 0.1916, 0.4772, 0.5195], ["Si", 0.4898, 0.7643, 0.6853], ["O", 0.7944, 0.9279, 0.9121], ["O", 0.0136, 0.124, 0.2381], ["Si", 0.0896, 0.9755, 0.4589], ["O", 0.5624, 0.6486, 0.697], ["O", 0.6904, 0.1169, 0.9791], ["O", 0.9833, 0.4644, 0.989], ["O", 0.3962, 0.6266, 0.1971], ["Ti", 0.9442, 0.1701, 0.117], ["O", 0.2132, 0.693, 0.0776], ["O", 0.9147, 0.3387, 0.1761], ["Si", 0.1297, 0.1228, 0.7283], ["O", 0.9112, 0.7018, 0.4871], ["O", 0.3827, 0.4062, 0.8086], ["O", 0.2234, 0.1472, 0.6326], ["O", 0.4759, 0.9227, 0.3993], ["O", 0.9393, 0.4797, 0.3151], ["O", 0.7325, 0.3821, 0.3187], ["O", 0.4636, 0.8287, 0.7976], ["Ti", 0.7744, 0.6829, 0.1783], ["Ti", 0.2668, 0.4056, 0.1125], ["O", 0.8145, 0.2893, 0.6761], ["O", 0.8298, 0.6906, 0.9038], ["O", 0.1095, 0.8628, 0.1514], ["O", 0.5443, 0.4914, 0.2818], ["Si", 0.2856, 0.2536, 0.5766], ["O", 0.5808, 0.0966, 0.2149], ["O", 0.1976, 0.3599, 0.5872], ["O", 0.2549, 0.4484, 0.4027], ["Ti", 0.267, 0.4842, 0.8686], ["Ti", 0.8782, 0.8145, 0.9673], ["O", 0.5204, 0.2804, 0.3264], ["O", 0.4344, 0.1793, 0.8659], ["O", 0.2455, 0.3352, 0.9849], ["O", 0.2459, 0.8683, 0.9581], ["Si", 0.1778, 0.2152, 0.9608], ["O", 0.4564, 0.1918, 0.0789], ["O", 0.5153, 0.6962, 0.3657], ["Si", 0.2534, 0.3226, 0.3558], ["O", 0.2847, 0.6203, 0.7996], ["O", 0.2654, 0.1212, 0.004], ["Ti", 0.3329, 0.9523, 0.3588], ["O", 0.1254, 0.2807, 0.3378], ["O", 0.834, 0.1194, 0.8133], ["O", 0.6217, 0.3285, 0.1449], ["O", 0.2636, 0.8351, 0.295], ["O", 0.4062, 0.2678, 0.6345], ["O", 0.5562, 0.8363, 0.592], ["Si", 0.1497, 0.8079, 0.037], ["O", 0.228, 0.9754, 0.4665], ["O", 0.0352, 0.7952, 0.9711], ["O", 0.8037, 0.4482, 0.8209], ["O", 0.9103, 0.263, 0.3777], ["O", 0.6208, 0.6668, 0.1767], ["Si", 0.733, 0.3868, 0.7295], ["Ti", 0.3985, 0.8593, 0.9301], ["Si", 0.8054, 0.0602, 0.9289], ["Ti", 0.9879, 0.6076, 0.3915], ["O", 0.426, 0.7356, 0.0122], ["O", 0.1259, 0.9907, 0.7585], ["Si", 0.882, 0.6842, 0.7791], ["Ti", 0.9787, 0.4732, 0.1285], ["O", 0.9617, 0.3006, 0.8295], ["Si", 0.3444, 0.6503, 0.0793], ["O", 0.8639, 0.5748, 0.1295], ["Si", 0.6053, 0.3713, 0.2688], ["O", 0.9391, 0.8081, 0.7643], ["O", 0.3168, 0.3221, 0.2342], ["O", 0.7812, 0.6773, 0.6955], ["Si", 0.4032, 0.1202, 0.9819], ["O", 0.8158, 0.6664, 0.3215], ["O", 0.0663, 0.2292, 0.0357], ["Si", 0.7857, 0.722, 0.4389], ["O", 0.0292, 0.9206, 0.565], ["O", 0.2512, 0.5684, 0.591], ["O", 0.6143, 0.3285, 0.7701], ["O", 0.446, 0.9911, 0.9809], ["O", 0.3458, 0.0777, 0.2767], ["O", 0.068, 0.5276, 0.4884], ["O", 0.8247, 0.8044, 0.1071], ["Ti", 0.6575, 0.1797, 0.111], ["O", 0.1563, 0.752, 0.6785], ["O", 0.3319, 0.5248, 0.0256], ["O", 0.0071, 0.1599, 0.6818], ["Si", 0.6818, 0.6119, 0.6385], ["Ti", 0.4659, 0.2899, 0.7673], ["Si", 0.2621, 0.6661, 0.6778], ["O", 0.136, 0.4465, 0.8248], ["O", 0.0789, 0.695, 0.3033], ["O", 0.1637, 0.1926, 0.834], ["O", 0.794, 0.1719, 0.1653], ["O", 0.9733, 0.5859, 0.7663], ["O", 0.6991, 0.4794, 0.6377], ["O", 0.6885, 0.6542, 0.5112], ["O", 0.045, 0.1018, 0.4462], ["Ti", 0.0639, 0.8687, 0.6967]]}, "run_times": ["r²SCAN and HSE06 on the channel's crystal in our DFT code (8 atoms): 41 s on 16 vCPUs (AMD EPYC).", "melt, quench and vibrations of the glass with PET-MAD, 6 runs (111 atoms): 844 to 1,694 s each on 4 vCPUs (AMD EPYC, Intel Xeon).", "r²SCAN relaxation of the glass in our DFT code, 6 runs (111 atoms): 128 to 650 s each on 16 vCPUs (AMD EPYC).", "levels of the glass in our DFT code, once with HSE06 and twice with dielectric-dependent PBE0, 6 runs (111 atoms): 292 to 588 s each on 16 vCPUs (AMD EPYC, Intel Xeon).", "melt and quench of the insulator on the channel with PET-MAD, 10 runs (241 atoms): 1,156 to 1,489 s each on 16 vCPUs (AMD EPYC).", "r²SCAN relaxation of the stack in our DFT code, 10 runs (241 atoms): 225 to 850 s each on 16 vCPUs (Intel Xeon)."]}